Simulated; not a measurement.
{"formula": "ScTeBr", "space_group": "Pmmn", "property": "spin–orbit splittings at the band edges", "method": {"name": "r²SCAN with spin–orbit coupling", "program": "dft", "known_error": "In our tests on 11 semiconductors with no atom heavier than tellurium, r²SCAN's split-off energies were typically 5% under the measured ones (in Carrier and Wei, arXiv:cond-mat/0403409), while its gaps are usually too narrow, and its spin splittings have had only one test against measurement (Sakano et al., arXiv:1205.3005)."}, "notes": ["The bands, and so the gap, were made self-consistent with spin–orbit coupling, with no atom moved.", "The crystal has an inversion, which with time reversal keeps every level twofold, so no band's spins are split.", "Coordinates of k are in the reciprocal axes of the conventional cell."], "caution": "The crystal's structure or ground state is in some doubt; see the notes after the results.", "values": {"r²SCAN_gap_without_the_coupling_eV": 0.81, "r²SCAN_gap_with_the_coupling_eV": 0.74, "valence_top_at": "zone-boundary point k = (0, 0, 0.5)", "conduction_bottom_at": "near k = (0.49, 0.01, 0)", "valence_spin_splitting_meV": 0, "valence_spin_splitting_coefficient_α_eV_Å": 0, "conduction_spin_splitting_meV": 0, "conduction_spin_splitting_coefficient_α_eV_Å": 0}, "structure": {"origin_choice": 2, "cell": {"a": 3.949, "b": 5.808, "c": 7.923}, "sites": [["Sc", "2a", 0.25, 0.25, 0.1427], ["Te", "2b", 0.25, 0.75, 0.1273], ["Br", "2b", 0.25, 0.75, 0.631]], "relaxed_in": "r²SCAN+rVV10", "starting_structure": "a calculated one, made by putting other elements into a structure from the Materials Project or the Crystallography Open Database and relaxing it with the learned potential PET-OMat"}, "ground_state": {"method": "r²SCAN+rVV10", "program": "dft", "energy_above_hull_meV_per_atom": 23, "magnetic_order": "none"}, "notes_on_the_results": {"notes": ["Without the coupling, neither edge is a threefold level that lies clear of the other bands, so no split-off energy is given.", "The remaining notes are on the crystal's structure and ground state.", "At its size, the gap in r²SCAN+rVV10 is typically 20 to 40% too narrow, by our tests, and can be under half the real one."]}, "run_times": {"this_property": ["r²SCAN single point, 2 runs (6 atoms): 8 s (48 k-points) and 14 s (210 k-points) on 4 vCPUs (Intel Xeon).", "r²SCAN single point with band energies, 2 runs (6 atoms, 120 k-points): 13 s (bands at 19 k-points) and 22 s (bands at 139 k-points) on 4 vCPUs (Intel Xeon).", "r²SCAN+SOC single point with band energies (6 atoms, 90 k-points, with a search for the band edges over many further k-points): 7 s on 16 vCPUs (AMD EPYC).", "Together these used 5.7 vCPU-minutes."]}}